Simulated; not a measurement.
{"formula": "La4Pt2Au5", "space_group": "P2/m", "property": "optical response and colour of a metal", "method": {"name": "r²SCAN", "program": "dft", "known_error": "In our tests on 21 metals, its reflectance near 633 nm missed the measured one by 4 percentage points in the median, but by 19 to 28 in copper, TiN and AuAl₂, and in an earlier test by 38 in VN."}, "notes": ["The spectrum is that of independent particles, without local fields or spin–orbit coupling. The free electrons' damping isn't calculated, but taken as 0.1 eV. The transitions between bands are smeared by 0.1 eV, and their lifetimes, which would smooth peaks and dips, are left out.", "A reflectance is a flat surface's at normal incidence, and the colour is that of its mirror reflection in daylight. They and ε are means over polarisations. The film is free-standing and has that mean ε, and the sunlight is AM1.5G. The sphere is far smaller than the wavelength, and a value for a range is a mean over photon energy.", "r²SCAN puts the filled d bands of Au too high, so any transitions from them begin too low, in a true metal by some tenths of an eV. r²SCAN misplaces the f levels of La, so the transitions from or to them are unreliable.", "The lowest plasmon is taken as the first energy at which ε₁ rises through zero with an ε₂ under 2, or under 5 if that zero is sharp. The strongest peak of energy loss can lie far higher. Over 8 eV ε₁ often grazes zero, so the plasmon can be many eV wide, and another zero could have counted. Its energy hasn't been tested against measurement."], "values": {"unscreened_plasma_energy_of_free_electrons_eV": 3.49, "least_unscreened_plasma_energy_over_polarisations_eV": 3.24, "polarisation_of_plasmon_and_onset": "in the direction in which the crystal conducts best", "lowest_plasmon_eV": 10.62, "interband_onset_eV": null, "reflectance_percent": {"450 nm": 41, "550 nm": 42, "633 nm": 46, "650 nm": 47}, "permittivity_at_633_nm": {"ε1": -1.2, "ε2": 12}, "interband_ε2": {"0.5 eV": 63, "0.75 eV": 42, "1 eV": 29, "1.25 eV": 21, "1.5 eV": 15, "2 eV": 12, "3 eV": 11, "5 eV": 7.6}, "plasmonic_quality_−ε1/ε2_at_633_nm": 0.1, "colour_CIELAB": {"L*": 71, "a*": 3, "b*": 2, "C*": 4}, "sunlight_absorbed_by_an_opaque_piece_percent": 45, "daylight_through_a_10_nm_film_percent": 38, "width_of_hyperbolic_range_eV": 0.0, "absorption_of_a_small_sphere_in_water_um2_per_um3": {"400 to 700 nm": 19, "700 to 1350 nm": 8.1}, "mean_interband_ε2_from_800_to_2500_nm": 31}, "structure": {"cell": {"a": 7.502, "b": 3.947, "c": 9.174, "beta": 91.36}, "sites": [["La", "2m", 0.2572, 0, 0.6029], ["La", "2m", 0.2841, 0, 0.1456], ["Pt", "2n", 0.4386, 0.5, 0.358], ["Au", "1b", 0, 0.5, 0], ["Au", "2n", 0.0636, 0.5, 0.3508], ["Au", "2n", 0.3459, 0.5, 0.8823]], "relaxed_in": "r²SCAN", "starting_structure": "a calculated one from the Alexandria database"}, "ground_state": {"method": "r²SCAN", "program": "dft", "energy_above_hull_meV_per_atom": 28, "magnetic_order": "none"}, "notes_on_the_results": {"notes": ["The free electrons' plasma energy is 3.49 eV (3.7 along b, 3.5 at 33° from c and 3.2 at 35° from a). The plasmon is given for light polarised in the direction in which the crystal conducts best. That polarisation's ε₁ first rises through zero at 1.93 eV, but with an ε₂ of 6.2 that is too damped to count as a plasmon. The lowest zero that is sharp, or has little loss, is the plasmon at 10.62 eV.", "For light polarised in the direction in which the crystal conducts best, the ε₂ of the transitions between bands is already over 1 at 0.3 eV, the lowest energy that is looked at, so no onset is given. A clear window, in which it stays under 1 just above the plasmon, is looked for only where the plasmon lies under 5 eV.", "At 633 nm, by axis, ε is −3.5 + 15i at 16° from c, −0.64 + 16i at 18° from a and 0.39 + 6.1i along b. Depending on the polarisation, the reflectance runs from 33 to 53%, a contrast of 20 points.", "The absorption of a small sphere of it in water has no strong, clear peak between 0.5 and 5 eV, but rises to 60 μm² per μm³ by 5 eV. The sphere's plasmon needs ε₁ near −3.5 and a small ε₂.", "From 1.93 eV to 5.67 eV, ε₁ is negative for one polarisation and positive for another, and that is the widest of several such stretches. But to count as hyperbolic it has to be larger in size than ε₂ in both, and no such range is 0.05 eV wide. Within that stretch it comes nearest at 2.12 eV, where ε is −3.5 + 14i at 9° from c and 2.1 + 5.7i along b."]}, "run_times": {"this_property": ["r²SCAN single point with independent-particle optics (11 atoms, 216 k-points, 108-point k-mesh for the optics, 225 bands, k·p interpolation between the k-points): 76 s on 16 vCPUs (AMD EPYC)."]}}